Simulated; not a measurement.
{"formula": "Pu2Pd2In", "space_group": "P4/mbm", "property": "electric field gradients and quadrupole couplings", "method": {"name": "r²SCAN", "program": "our DFT code", "known_error": "In our tests on 74 crystals, none a known magnet or with a U, 83 quadrupole couplings lay typically 10% from the measured ones, but small ones can be far off, and in four salts with nearly degenerate d orbitals Fe's Mössbauer splittings were mostly 1.6 to 3 times too large."}, "notes": ["The gradients are for atoms at rest. Vzz is the tensor's principal value of largest size. A coupling is the size of eQVzz/h, for the isotope's tabulated quadrupole moment Q (Stone, IAEA, INDC(NDS)-0833, 2021).", "Spin–orbit coupling is left out, which can move the gradients at and beside Pu and In. In our tests it moved some heavy elements' by next to nothing, and Bi's in Bi₂Se₃ by over half.", "The gradient at Pd is what is left of large parts that cancel. In our repeats of gradients over 0.3 × 10²¹ V/m² that passed our other checks, our DFT code's and VASP's sizes differed by over a quarter at 3 of 36 sites of Pd and 12 of 55 of Pt.", "The gradients are those of the magnetic state, whose order, uneven filling of the orbitals or slight distortion can give a site a gradient or an asymmetry that the structure's symmetry forbids. Where it makes a site's atoms differ, the largest is given. An NQR line leaves out the hyperfine field of that order, which would split it.", "The remaining notes are on the crystal's structure and ground state.", "A partly filled 5f shell has several states in r²SCAN, and a calculation can end in one that is up to 0.1 eV per atom above the lowest, with another gap and another ranking of the magnetic orders. In our tests, r²SCAN's volumes for metals with moments on plutonium ran from 6% too small to 10% too large.", "The ground state's moments on plutonium are the spins alone, without the orbital moments that spin–orbit coupling brings. The real moments on plutonium, and their order, may be quite different, and in many such metals they vanish.", "DFT can miss strong correlation in the 5f bands of plutonium, so the real states at the Fermi level may be quite different.", "r²SCAN can give a metal moments that are too large, or that the real one lacks, and can choose the wrong order."], "caution": "Some of these results are doubtful; see the notes after them.", "structure": {"cell": {"a": 7.675, "c": 3.89}, "sites": [["Pu", "4g", 0.1769, 0.6769, 0], ["Pd", "4h", 0.372, 0.872, 0.5], ["In", "2b", 0, 0, 0.5]], "relaxed_in": "r²SCAN", "starting_structure": "a calculated one from the Materials Project"}, "values": {"sites": {"Pu": {"Vzz_1e21_V_per_m2": null}, "Pd": {"Vzz_1e21_V_per_m2": 10.7, "asymmetry": 0.66, "isotope": "105Pd", "quadrupole_coupling_size_MHz": 171, "highest_NQR_line_MHz": 48.0}, "In": {"Vzz_1e21_V_per_m2": 7.6, "asymmetry": 0.33, "Vzz_axis": "along c", "isotope": "115In", "quadrupole_coupling_size_MHz": 142, "highest_NQR_line_MHz": 23.4}}}, "ground_state": {"method": "r²SCAN", "program": "our DFT code", "energy_above_hull_meV_per_atom": 0, "magnetic_order": "antiferromagnetic"}, "notes_on_the_results": {"notes": ["In 10²¹ V/m², Vzz comes out as −8.29 (asymmetry 0.46) at Pu. That isn't given as a value, since the f shell may be partly filled, and this calculation can't be relied on for which of its orbitals are filled.", "By Löwdin's projections, In's p orbital along the axis of Vzz holds 0.60 electrons, and the two across it 0.70 each on average. These counts move charge from anions to cations, so they compare only between sites with like neighbours, and to about 0.03 electron. In our tests an imbalance of under 0.2 electron followed the gradient poorly.", "At Pd, a coarser mesh of k-points may change the gradient by up to a quarter, or by 0.04 × 10²¹ V/m² where it is small.", "The remaining notes are on the crystal's structure and ground state.", "In its magnetic order, a distortion strains the crystal by up to 0.2% and shifts atoms by up to 0.03 Å, which is averaged out in the structure that is given."]}, "run_times": {"this_property": ["Our DFT code, r²SCAN single point with electric field gradients, 2 runs (20 atoms, spin-polarised): 1.7 min (200 k-points) and 3.2 min (400 k-points) on 16 vCPUs (AMD EPYC).", "Our DFT code, r²SCAN single point (20 atoms, 200 k-points, spin-polarised): 1.8 min on 16 vCPUs (AMD EPYC).", "Together these used 1.8 vCPU-hours."]}}